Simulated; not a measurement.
{"formula": "BaNdFe2O5", "space_group": "P4/mmm", "property": "electric field gradients and quadrupole couplings", "method": {"name": "r²SCAN+U (U = 2.5 eV on Fe)", "program": "our DFT code", "known_error": "In our tests on 74 crystals, none a known magnet or with a U, 83 quadrupole couplings lay typically 10% from the measured ones, but small ones can be far off, and in four salts with nearly degenerate d orbitals Fe's Mössbauer splittings were mostly 1.6 to 3 times too large."}, "notes": ["The gradients are for atoms at rest. Vzz is the tensor's principal value of largest size. A coupling is the size of eQVzz/h, for the isotope's tabulated quadrupole moment Q (Stone, IAEA, INDC(NDS)-0833, 2021). A site's number counts its element's sites in the structure's order.", "The gradients are those of the magnetic state, whose order, uneven filling of the orbitals or slight distortion can give a site a gradient or an asymmetry that the structure's symmetry forbids. Where it makes a site's atoms differ, the largest is given. An NQR line leaves out the hyperfine field of that order, which would split it.", "Any hyperfine field from the 4f moments of Nd is left out.", "The remaining notes are on the crystal's structure and ground state.", "A real form can lie above another if it is made at high pressure or temperature. DFT can also misrank two forms, as r²SCAN puts rutile above anatase, and hcp Co above bcc.", "Nd is calculated as trivalent, with its 4f electrons held in the core, so their moment and levels are left out. Its PAW file is pslibrary's, regenerated with an added f projector that was set by agreement with VASP.", "In our tests on oxides, the gap in r²SCAN with a U missed measured ones by 0.5 eV on average, and was about as often too wide as too narrow.", "r²SCAN+U can choose the wrong magnetic order, or give one to a crystal that really has none."], "caution": "The crystal's structure or ground state is in some doubt; see the notes after the results.", "values": {"sites": {"Ba": {"Vzz_1e21_V_per_m2": 7.57, "asymmetry": 0.0, "isotope": "137Ba", "quadrupole_coupling_size_MHz": 43.2, "highest_NQR_line_MHz": 21.6}, "Nd": {"Vzz_1e21_V_per_m2": null}, "Fe": {"Vzz_1e21_V_per_m2": -1.28, "asymmetry": 0.0}, "O1": {"Vzz_1e21_V_per_m2": 5.68, "asymmetry": 0.0, "Vzz_axis": "along c (towards a neighbouring Fe)", "isotope": "17O", "quadrupole_coupling_size_MHz": 3.51, "highest_NQR_line_MHz": 1.05}, "O2": {"Vzz_1e21_V_per_m2": 5.17, "asymmetry": 0.31, "Vzz_axis": "at right angles to c (towards a neighbouring Fe)", "isotope": "17O", "quadrupole_coupling_size_MHz": 3.2, "highest_NQR_line_MHz": 0.943}}}, "structure": {"cell": {"a": 3.974, "c": 7.585}, "sites": [["Ba", "1a", 0, 0, 0], ["Nd", "1b", 0, 0, 0.5], ["Fe", "2h", 0.5, 0.5, 0.2646], ["O", "1c", 0.5, 0.5, 0], ["O", "4i", 0, 0.5, 0.3014]], "relaxed_in": "r²SCAN+U (U = 2.5 eV on Fe)", "starting_structure": "a measured one from the Crystallography Open Database"}, "ground_state": {"method": "r²SCAN+U", "program": "our DFT code", "energy_above_hull_meV_per_atom": 18, "magnetic_order_without_4f_moments": "antiferromagnetic"}, "notes_on_the_results": {"notes": ["In 10²¹ V/m², Vzz comes out as −2.71 (asymmetry 0.00) at Nd. That isn't given as a value, since the 4f electrons are frozen as a round shell, which leaves out their own gradient.", "By Löwdin's projections, O1's p orbital along the axis of Vzz holds 1.65 electrons, and the two across it 1.73 each on average; O2's p orbital along the axis of Vzz holds 1.66 electrons, and the two across it 1.73 each on average. These counts move charge from anions to cations, so they compare only between sites with like neighbours, and to about 0.03 electron. In our tests an imbalance of under 0.2 electron followed the gradient poorly.", "The remaining notes are on the crystal's structure and ground state.", "Another structure of this formula, one from the Materials Project in space group Pmma, lies 7 meV per atom below the crystal.", "The lowest calculated mixture of competing phases rests on the fitted energy of Fe, with which that metal's compounds are usually off by 0.1 eV for each of its atoms, and seldom by over 0.3. Alloys and other metal-rich compounds of Fe are left out in r²SCAN+U, and one of them might lower the mixture."]}, "run_times": {"this_property": ["Our DFT code, r²SCAN+U single point with electric field gradients (18 atoms, 400 k-points, spin-polarised): 24 s on 16 vCPUs (AMD EPYC).", "Our DFT code, r²SCAN+U single point (18 atoms, 400 k-points, spin-polarised): 29 s on 16 vCPUs (AMD EPYC).", "Together these used 14 vCPU-minutes."]}}